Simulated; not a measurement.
{"formula": "Ce2Sb", "space_group": "I4/mmm", "property": "vacancy", "of": {"defect": "Ce vacancy", "charge": 0}, "method": {"name": "r²SCAN+rVV10 supercell, relaxed in a fixed cell", "program": "dft", "known_error": "In 25 pure metals the vacancy's energy was 0.3 eV from the measured one on average and up to 1.1 eV off; no alloy or metallic compound was checked, and of magnetic compounds only two oxides, whose O vacancies were 0.3 and 0.9 eV too high."}, "notes": ["An element's sites are numbered in the order in which the structure lists them.", "The values leave out spin–orbit coupling.", "The remaining notes are on the crystal's structure and ground state.", "r²SCAN leaves the 4f electron of trivalent Ce at the Fermi level, which can make an insulator a metal. A partly filled 4f shell has several states in r²SCAN, and a calculation can end in one that is up to 0.1 eV per atom above the lowest.", "r²SCAN+rVV10 can give a metal moments that are too large, or that the real one lacks, and can choose the wrong order."], "caution": "The crystal's structure or ground state is in some doubt; see the notes after the results.", "values": {"formation_energy_with_its_atom_put_in_its_element_eV": null, "element_as": null, "change_of_net_moment_muB": null}, "structure": {"cell": {"a": 4.482, "c": 18.111}, "sites": [["Ce", "4c", 0, 0.5, 0], ["Ce", "4e", 0, 0, 0.18], ["Sb", "4e", 0, 0, 0.3637]], "relaxed_in": "r²SCAN+rVV10", "starting_structure": "a measured one from the Crystallography Open Database"}, "ground_state": {"method": "r²SCAN+rVV10", "program": "dft", "energy_above_hull_meV_per_atom": 0, "magnetic_order": "ferrimagnetic"}, "notes_on_the_results": {"notes": ["Its energy isn't settled. Its run on the final, finer k-points didn't finish, which leaves only its energy on the relaxation's. The supercell's run with the atom put back didn't finish, so it isn't known how much the crystal itself gains by distorting. In a supercell of 54 atoms that repeats every 13.1 Å, the calculation gave 1.18 eV for the vacancy on Ce1, against fcc Ce (space group Fm-3m). The cell's net moment changed by −10.17 μB. A lone vacancy's energy in this crystal may be very different, so nothing here counts as a value. A learned potential (PET-OMat) gave DFT its first guess.", "The remaining notes are on the crystal's structure and ground state.", "A further run with spin–orbit coupling ended with markedly other moments than the ground state's, which may or may not be the coupling's doing."]}, "run_times": {"this_property": ["The learned potential PET-OMat, relaxations of a supercell with a vacancy (53 atoms, 2 defect positions): 31 s on 16 vCPUs (AMD EPYC).", "r²SCAN+rVV10 relaxation in a fixed cell, with its SCF unconverged, 2 runs (2×2×2 k-mesh, spin-polarised): 29 min (54 atoms) and 32 min (53 atoms) on 16 vCPUs.", "r²SCAN+rVV10 relaxation in a fixed cell (53 atoms, 2×2×2 k-mesh, spin-polarised, 5 steps): 3.2 h on 32 vCPUs (AMD EPYC).", "r²SCAN+rVV10 single point (6 atoms, 1,125 k-points, spin-polarised): 74 s on 16 vCPUs (AMD EPYC).", "r²SCAN+rVV10 single point (6 atoms, 72 k-points, spin-polarised): 96 s on 4 vCPUs (Intel Xeon).", "r²SCAN+rVV10 single point (53 atoms, 2×2×2 k-mesh, spin-polarised): 2.1 h on 32 vCPUs (AMD EPYC).", "r²SCAN+rVV10 single point, with its SCF unconverged (53 atoms, 2×2×2 k-mesh, spin-polarised): 20 min on 16 vCPUs (AMD EPYC).", "r²SCAN+rVV10 single point, with its SCF unconverged, 2 runs (53 atoms, 5×5×5 k-mesh, spin-polarised): 82 min to 1.9 h each on 32 vCPUs (Intel Xeon).", "r²SCAN+rVV10 single point, out of memory (53 atoms, 5×5×5 k-mesh, spin-polarised): 4 s on 32 vCPUs (Intel Xeon).", "r²SCAN+rVV10 relaxation in a fixed cell, unfinished (54 atoms, 2×2×2 k-mesh, spin-polarised): 5.0 h on 32 vCPUs (Intel Xeon).", "Together these used 456 vCPU-hours.", "Its runs, timed or not, include those on the perfect crystal, but not any shared ones behind its element's energy."]}}